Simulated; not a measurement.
{"formula": "La2MnN4", "space_group": "Pnma", "property": "relaxed structure and formation energy", "method": {"name": "r²SCAN", "program": "dft", "known_error": "On magnetic metals in our tests, it missed measured formation enthalpies by 0.08 eV per atom and volumes by 2% on average. Its competing phases and elements may have used any of our builds. Put on one zero, their energies agreed within 0.13 meV per atom in nine of ten, but about one magnetic run in fifty ended in another state."}, "notes": ["A learned potential took the relaxation's first steps, and DFT finished it. No distortion of lower symmetry was looked for, except any that an order of spins or orbitals brings, so the crystal may be unstable against one.", "The hull is built from a list of measured and predicted phases of these elements, in the same method. Most of those were relaxed by a learned potential and then loosely by DFT, which in a few left the potential's cell as it was.", "In our tests the cohesive energies of 22 transition metals missed by 0.4 eV per atom on average, and a compound carries its elements' errors in proportion.", "The states at the Fermi level are averaged over about 0.1 eV.", "A label such as La1 counts that element's sites, in the structure's order.", "Our list of phases has no other structure of this formula, so none was compared.", "r²SCAN can give a metal moments that are too large, or that the real one lacks, and can choose the wrong order."], "structure": {"cell": {"a": 7.284, "b": 5.519, "c": 9.991}, "sites": [["La", "4c", 0.0115, 0.25, 0.1892], ["La", "4c", 0.347, 0.25, 0.924], ["Mn", "4c", 0.2768, 0.25, 0.5769], ["N", "4c", 0.0101, 0.25, 0.914], ["N", "4c", 0.2001, 0.25, 0.4127], ["N", "8d", 0.1827, 0.5008, 0.6466]], "relaxed_in": "r²SCAN", "before_relaxation": {"source": "a calculated one from the Alexandria database", "space_group": "Pnma", "cell": {"a": 7.304, "b": 5.531, "c": 10.046}, "sites": [["La", "4c", 0.01, 0.25, 0.1898], ["La", "4c", 0.347, 0.25, 0.9268], ["Mn", "4c", 0.2782, 0.25, 0.5769], ["N", "4c", 0.0134, 0.25, 0.9154], ["N", "4c", 0.1982, 0.25, 0.4123], ["N", "8d", 0.1839, 0.503, 0.6473]]}}, "values": {"formation_energy_eV_per_atom": -1.161, "energy_above_hull_meV_per_atom": 0, "cohesive_energy_eV_per_atom": 5.48, "band_gap_eV": 0.0, "states_at_fermi_level_per_eV_per_atom": 0.28, "unenhanced_sommerfeld_coefficient_mJ_per_K2_per_mol_of_atoms": 0.65, "density_g_per_cm3": 6.43, "volume_Å3_per_atom": 14.34, "magnetic_order": "ferromagnetic", "kind_of_order_is_decided_in_this_method": true, "net_moment_μB_per_formula_unit": 1.0, "dimensions_of_bonding": 3, "is_polar": false, "nearest_neighbours_Å": {"Mn–N": 1.69, "La–N": 2.46}, "neighbours": {"La1": "9 N at 2.49 to 2.95 Å, 3 Mn (1 at 3.16 and 2 at 3.35 Å) and 8 La at 3.60 to 4.05 Å", "La2": "10 N at 2.46 to 3.32 Å, 4 Mn (1 at 3.13, 2 at 3.28 and 1 at 3.51 Å) and 8 La at 3.60 to 4.05 Å [1 more N at 3.58 Å]", "Mn": "4 N (2 at 1.69, 1 at 1.70 and 1 at 1.73 Å) and 7 La at 3.13 to 3.51 Å [MnN₄ tetrahedron, angles 105 to 112°]", "N1": "1 Mn at 1.70 Å and 4 La (1 at 2.46, 1 at 2.75 and 2 at 2.95 Å)", "N2": "1 Mn at 1.73 Å and 5 La at 2.49 to 3.05 Å", "N3": "1 Mn at 1.69 Å and 4 La at 2.57 to 2.90 Å"}, "lowest_mixture_of_other_formulas": [{"formula": "La3MnN5", "space_group": "I4/mcm", "share_of_atoms": 0.643, "formation_energy_eV_per_atom": -1.245, "structure_is_from": "Alexandria"}, {"formula": "LaMnN2", "space_group": "Pmmn", "share_of_atoms": 0.286, "formation_energy_eV_per_atom": -1.147, "structure_is_from": "our own calculations"}, {"formula": "N2", "space_group": "Pa-3", "share_of_atoms": 0.071, "formation_energy_eV_per_atom": -0.016, "structure_is_from": "the Materials Project"}], "energy_above_that_mixture_meV_per_atom": -32}, "notes_on_the_results": {"notes": ["Through its 9 N, La1 shares faces with 8 La, edges with 2 La and 3 Mn, and corners with 5 La and 3 Mn. Through its 10 N, La2 shares faces with 8 La and 1 Mn, edges with 2 La and 3 Mn, and corners with 9 La and 1 Mn. Through its 4 N, Mn shares a face with 1 La, edges with 6 La, and corners with 4 La.", "The formation energy is relative to double hcp La, antiferromagnetic δ-Mn (lower in r²SCAN than its usual form) and N₂ molecules.", "The relaxed crystal is itself among the listed phases, one from Alexandria.", "Its Fermi level lies about 0.8 eV above a gap of about 0.4 eV, with 4 electrons between them for every 28 atoms."]}, "run_times": {"relaxation_and_ground_state": ["The learned potential PET-OMat, first guess at the structure, which DFT may not use (28 atoms): 13 s on 4 vCPUs (AMD EPYC).", "r²SCAN single point, 2 runs (28 atoms): 20 s (80 k-points, light settings) and 40 s (36 k-points, spin-polarised) on 4 vCPUs (AMD EPYC).", "r²SCAN single point, 22 runs (spin-polarised): from 16 s (28 atoms, 72 k-points, light settings) to 62 s (28 atoms, 224 k-points) on 16 vCPUs (AMD EPYC), summing to 12 min.", "r²SCAN relaxation, 2 runs (28 atoms, 96 k-points, spin-polarised): 44 s (6 steps) and 53 s (4 steps) on 16 vCPUs (AMD EPYC).", "r²SCAN single point with band energies, 2 runs (28 atoms, 224 k-points, spin-polarised): 46 s (bands at 18 k-points) and 1.7 min (bands at 135 k-points) on 16 vCPUs (AMD EPYC).", "Together these used 4.4 vCPU-hours."]}}